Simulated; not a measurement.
{"property": "adsorption energy", "adsorbate": "BuOH", "adsorbate_name": "butanol", "adsorbate_formula": "C4H10O", "surface": "bare monoclinic WO₃(001)", "series": ["Adsorption of water and the alcohols, ROH, on bare monoclinic WO₃(001), changing the group R", "Adsorption of butyl compounds, BuX, on bare monoclinic WO₃(001), changing the head group X", "Adsorption of BuOH on bare oxides, changing the oxide"], "definition": "The energy of the slab with one adsorbate, less those of the relaxed clean slab and the free adsorbate, so that a negative one means binding. It has no zero-point, thermal or spin–orbit term.", "method": "Plane-wave PAW DFT, with a dipole correction and Gaussian smearing of 0.01 eV, extrapolated to none. r²SCAN+rVV10 relaxed the slabs at a cutoff of 570 eV with a shifted 2×2 mesh. rev-vdW-DF2, RPBE-D3, HSE06-D3 and ωB97M-V are self-consistent single points on those structures, at 510 eV (570 for ωB97M-V). D3 is the dftd3 library's, with zero damping for RPBE and Becke–Johnson damping for HSE06. The free adsorbate is in a box, at Γ, relaxed from a conformer that the learned potential OrbMol chose. The DFT code's cutoffs are the middle of a smooth edge, and its single points have its search for lower electronic states. The slab's runs have no spin, and that with the adsorbate was tested for a magnetic state.", "slab": "The slab was cut from the bulk crystal, with 4 layers of octahedra, of which the lowest 2 are held. Half of the outer W keep their upright O. Its back is bare and relaxed. Its cell has 96 O and 32 W, and one adsorbate on one side, which is 0.92 per nm².", "search": "The learned potential PET-MAD with D3 and another learned potential proposed poses from 240 starts and 48 further moves. DFT took a few steps in 10 trials, and went on to relax 4. The search was for the whole molecule, and didn't look for its reactions, whose products may lie much lower. Starts were put in contact, so a barrier may lie between the gas and a structure here.", "known_errors": "Against 25 measured energies of small molecules on bare MgO, TiO₂ and ZnO, r²SCAN+rVV10 passed our check. It missed them by 0.12 eV on average (20% of their mean), always binding too strongly, and changes between like cases by 0.08 eV (23%). The other methods' errors in the energies were 9% in rev-vdW-DF2, 17% in RPBE-D3, 24% in HSE06-D3 and 19% in ωB97M-V. In 76 adsorptions of molecules on silicon and, less often, its oxide and nitride, mostly weak ones, the mean differences from our values corrected to CCSD(T) were 8% (0.05 eV) for r²SCAN+rVV10, 10% for rev-vdW-DF2, 12% for ωB97M-V, 15% for RPBE-D3 and 17% for HSE06-D3. In 70 random cases, two searches that were at least as thorough as this one differed by over 0.05 eV in five (by up to 1.2 eV, or about 50%), and in a sixth only one of them found a minimum with the molecule whole. So a lower structure is missed in a few per cent or more. In 25 cases, 1.3 to 2 times the area moved the energy by 0.02 eV on average (1%), and 0.19 at most. In 27 cases on nine crystalline faces, a slab half as thick again moved it by 0.01 eV on average (1%) and 0.08 at most, but on rutile TiO₂(110) the thickness moved it by up to 0.3 eV (12%).", "notes": ["The crystal's relaxed lattice is up to 2.5% from the measured one (Acta Cryst. B 25, 1420), and the slab's W planes lie 3 to 4% further apart than in that relaxed crystal."], "adsorption_energy_eV": {"r²SCAN+rVV10": -1.55, "rev-vdW-DF2": -1.33, "RPBE-D3": -1.09, "HSE06-D3": -1.34, "ωB97M-V": -1.53}, "agreement": "The 5 functionals agree on the sign. They span 0.46 eV, or 30% of r²SCAN+rVV10's value.", "log10_of_the_desorption_rate_per_s": {"about": "Only an estimate, which takes the binding energy for the barrier. Its prefactor of 1e16 per second is assumed, and could be off by two or three powers of ten. Each 0.1 eV of error in the energy is about another, and r²SCAN+rVV10 mostly binds too strongly, so the true rate is probably higher, and may lie outside the range. A reaction may come first.", "150 °C": {"r²SCAN+rVV10": -2, "range_over_the_functionals": [-2, 3]}, "300 °C": {"r²SCAN+rVV10": 2, "range_over_the_functionals": [2, 6]}}, "in_r²SCAN+rVV10": {"geometry": {"about": "A bond here is a distance within 0.4 Å of the sum of two covalent radii, or 0.3 Å with H.", "binding": "Its O is bonded to 1 W of the surface. It donates 1 hydrogen bond.", "bonds_to_the_surface": {"adsorbate O (which had bonds to 1 C and 1 H) to surface W (which had bonds to 5 O)": {"ang": [2.25], "bond_index_ICOBI": [0.28]}}, "hydrogen_bonds_ang": [{"adsorbate O–H···O": 1.9}], "height_of_its_lowest_O_over_the_outermost_O_ang": -0.15, "its_most_changed_bonds_free_and_adsorbed_ang": {"C–O": [[1.427, 1.455]], "O–H": [[0.96, 0.974]], "C–H": [[1.098, 1.088], [1.099, 1.092], [1.092, 1.096], [1.092, 1.09]]}, "angles_free_and_adsorbed_deg": {"at its bonded O": [[108.3], [111.4]]}, "largest_move_in_the_slab_but_for_H_ang": {"O": 0.2}, "shortest_distance_to_its_periodic_images_ang": 6.48}, "parts_of_the_energy_eV": {"straining_the_slab": 0.28, "straining_the_adsorbate": 0.06, "between_its_periodic_images_without_the_slab": 0.0, "joining_the_two_in_those_shapes": -1.89}, "rVV10's_term_within_the_whole_eV": -0.4, "bader_charges_e": {"net_on_the_adsorbate's_atoms": 0.08, "at_its_closest_bonds_before_and_after": {"adsorbate O (which had bonds to 1 C and 1 H)": [-1.12, -1.19], "surface W (which had bonds to 5 O)": [3.13, 3.18]}}, "dipole_of_the_free_adsorbate_debye": 1.44, "shift_of_the_vacuum_level_on_adsorption_eV": -0.74, "structure": {"about": "In Å, from the slab's nearest atom, with z along the outward normal.", "cell_ang": [[10.416, 0.0, 0.0], [-0.042, 10.416, 0.0], [0.0, 0.0, 37.0]], "adsorbate": ["C -4.20 -0.02 3.15", "C -3.14 -0.66 2.27", "C -3.58 -2.01 1.72", "C -2.47 -2.78 1.03", "O -1.94 -2.06 -0.11", "H -4.41 -0.64 4.02", "H -3.87 0.96 3.51", "H -5.13 0.12 2.60", "H -2.21 -0.80 2.84", "H -2.90 0.01 1.44", "H -3.95 -2.65 2.53", "H -4.42 -1.88 1.02", "H -1.63 -2.97 1.71", "H -2.82 -3.73 0.64", "H -1.33 -1.35 0.17"], "nearest_atoms_of_the_slab": ["O 0.00 0.00 0.00", "W -2.47 -2.11 -2.29", "O -3.86 -3.30 -1.62", "O -1.04 -0.94 -2.33", "O -5.39 0.39 0.06", "O -5.04 -5.08 0.07", "O -1.32 -3.62 -2.24", "O -3.65 -0.69 -1.78", "O -0.23 -4.73 0.03", "W 0.17 0.45 -1.64", "W -5.01 -4.75 -1.59", "O -1.37 1.62 -1.73", "W -5.09 0.50 -1.60", "O -3.60 -5.94 -2.11", "W 0.11 -4.70 -1.62", "O 1.31 -3.25 -1.66", "O 1.59 -0.74 -2.11", "O -6.26 -1.01 -2.14", "O -3.93 1.98 -1.63", "O -6.55 -3.57 -1.68"]}}, "orbital_levels_from_the_vacuum_eV": {"about": "A thin slab's edges differ from a thick crystal's, and may be those of either face. An empty level within 1.2 eV of the vacuum is left out.", "r²SCAN+rVV10": {"clean_slab_over_the_whole_zone": {"highest_filled": -8.24, "lowest_empty": -6.9}, "free_adsorbate": {"highest_filled": -6.48}, "clean_slab_on_the_mesh": {"highest_filled": -8.37, "lowest_empty": -6.31}, "with_the_adsorbate_on_the_mesh": {"highest_filled": -7.63, "lowest_empty": -5.57, "shares_of_those_on_the_adsorbate": [0.0, 0.0]}}, "HSE06": {"clean_slab_over_the_whole_zone": {"highest_filled": -8.99, "lowest_empty": -6.78}, "free_adsorbate": {"highest_filled": -7.42}, "clean_slab_on_the_mesh": {"highest_filled": -9.12, "lowest_empty": -6.17}, "with_the_adsorbate_on_the_mesh": {"highest_filled": -8.39, "lowest_empty": -5.43, "shares_of_those_on_the_adsorbate": [0.0, 0.0]}}}, "runs_below": "They are those on the slab with its adsorbate, and any that ran out of memory. The references' had like inputs, and are left out with their warnings. The first steps were stopped after six on purpose, which the DFT code can call a failure.", "run_times": ["relaxations with a learned potential, and not DFT (143 atoms): 44 s on one shared H100.", "search for poses with the learned potential PET-MAD-S 1.6.0 and D3 (143 atoms): 1,247 s on 16 vCPUs (Intel Xeon).", "r²SCAN+rVV10 first steps from several poses in the DFT code, 3 runs (143 atoms): 1,316 to 2,294 s each on 8 vCPUs (Intel Xeon).", "r²SCAN+rVV10 relaxation, 4 runs (143 atoms): 305 to 1,469 s each on 8 vCPUs (AMD EPYC, Intel Xeon).", "r²SCAN+rVV10 single point, 2 runs (143 atoms): 410 to 671 s each on 16 vCPUs (AMD EPYC, Intel Xeon).", "rev-vdW-DF2 and RPBE single points (143 atoms): 149 s on 8 vCPUs (AMD EPYC).", "HSE06 single point (143 atoms): 1,653 s on 16 vCPUs (Intel Xeon).", "run in the DFT code that needed more memory: 2,657 s on 16 vCPUs (AMD EPYC).", "ωB97M-V single point (143 atoms): 1,552 s on 32 vCPUs (AMD EPYC)."]}